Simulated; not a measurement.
{"formula": "BaCrO3", "space_group": "P6_3/mmc", "property": "magnetocrystalline anisotropy and orbital moments", "method": {"name": "r²SCAN with spin–orbit coupling, by second variation with a local stand-in for r²SCAN's exchange–correlation kernel in the spins' response", "program": "dft", "known_error": "On 20 ferromagnetic metals in our tests, given their measured structures and orders, it had the measured easy direction for 15 and the anisotropy constant within a factor of two for 10, but another order can reverse its sign."}, "notes": ["The finest k-mesh has 1,568 points, with 144 empty bands and a smearing of 0.1 eV.", "An element's sites are numbered as they come in the structure.", "The remaining notes are on the crystal's structure and ground state.", "r²SCAN+U can choose the wrong magnetic order, or give one to a crystal that really has none."], "caution": "The crystal's structure or ground state is in some doubt; see the notes after the results.", "values": {"anisotropy_constant_MJ_per_m3": null}, "structure": {"cell": {"a": 5.658, "c": 9.267}, "sites": [["Ba", "2a", 0, 0, 0], ["Ba", "2c", "1/3", "2/3", 0.25], ["Cr", "4f", "1/3", "2/3", 0.6104], ["O", "6g", 0.5, 0, 0], ["O", "6h", 0.8126, 0.6252, 0.25]], "relaxed_in": "r²SCAN+U (U = 1 eV on Cr)", "starting_structure": "a calculated one from the Materials Project"}, "ground_state": {"method": "r²SCAN+U", "program": "dft", "energy_above_hull_meV_per_atom": 64, "magnetic_order": "ferromagnetic"}, "notes_on_the_results": {"notes": ["None of the figures below is given as a value, since it is an oxide or a halide that comes out as a metal, which is often false and then spoils the anisotropy.", "Spin–orbit coupling is added to the collinear state by second variation. In r²SCAN the spin moments within atomic spheres are Cr 1.76, O2 −0.05 μB. This calculation leaves out the U, so its moments and gap differ from the ground state's. The net spin moment gives μ₀M = 0.36 T.", "The easy axis comes out as c. Spins at right angles to it, along a, cost 0.071 meV per magnetic atom more, so K = 0.178 MJ/m³, to within about 0.029 from the k-points and their smearing.", "Orbital moments within atomic spheres, in second variation, with the spins along c and then along a, and positive where parallel to the atom's spin: Cr −0.040 and −0.034 μB.", "The remaining notes are on the crystal's structure and ground state.", "The Cr ions lie on a symmetry axis and, by a rough count from the net moment, may have their d level partly filled. Uniform strains that split it led to no clearly lower state, but no run started from a Jahn–Teller distortion that alternates from ion to ion. So r²SCAN+U could have missed a gap that needs such a distortion, or an order of the orbitals or charges.", "The crystal comes out as a metal with its U, which suits insulators: a U favours moments, and an order of charges or orbitals that would open a gap can be missed."]}, "run_times": {"this_property": ["r²SCAN single point with force-theorem magnetic anisotropy, 2 runs (20 atoms, 196 k-points, spin-polarised): 41 s and 2.0 min (1,568-point k-mesh for the non-self-consistent bands) on 16 vCPUs (AMD EPYC).", "pymatgen, Ewald sums of magnetic dipoles: 2 s on 4 vCPUs (AMD EPYC).", "Together these used 43 vCPU-minutes."]}}